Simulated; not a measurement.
{"formula": "SrMgCuZn2", "space_group": "Imm2", "property": "relaxed structure and formation energy", "method": {"name": "r²SCAN", "program": "dft", "known_error": "On alloys and other crystals with few anions or none in our tests, it missed measured formation enthalpies by 0.05 eV per atom and volumes by 1.5% on average. Its competing phases and elements may have used any of our builds. Put on one zero, their energies agreed within 0.13 meV per atom in nine of ten, but about one magnetic run in fifty ended in another state."}, "notes": ["A learned potential took the relaxation's first steps, and DFT finished it. No distortion of lower symmetry was looked for, except any that an order of spins or orbitals brings, so the crystal may be unstable against one.", "The hull is built from a list of measured and predicted phases of these elements, in the same method. Most of those were relaxed by a learned potential and then loosely by DFT, which in a few left the potential's cell as it was.", "In our tests the cohesive energies of 22 transition metals missed by 0.4 eV per atom on average, and a compound carries its elements' errors in proportion.", "The states at the Fermi level are averaged over about 0.1 eV.", "A label such as Zn1 counts that element's sites, in the structure's order.", "The formation energy is relative to fcc Sr (ferromagnetic in r²SCAN, unlike the real metal; the moments lower that metal by about 8 meV per Sr atom), hcp Mg, fcc Cu and hcp Zn.", "Our list of phases has no other structure of this formula, so none was compared."], "values": {"formation_energy_eV_per_atom": -0.136, "energy_above_hull_meV_per_atom": 69, "cohesive_energy_eV_per_atom": 2.2, "band_gap_eV": 0.0, "states_at_fermi_level_per_eV_per_atom": 0.54, "unenhanced_sommerfeld_coefficient_mJ_per_K2_per_mol_of_atoms": 1.27, "density_g_per_cm3": 4.86, "volume_Å3_per_atom": 20.94, "magnetic_order": "none", "dimensions_of_bonding": 3, "is_polar": true, "nearest_neighbours_Å": {"Cu–Zn": 2.52, "Mg–Cu": 2.63, "Sr–Cu": 3.25}, "neighbours": {"Sr": "4 Cu at 3.25 Å, 8 Zn (4 at 3.26, 2 at 3.49 and 2 at 3.71 Å) and 4 Mg (2 at 3.55 and 2 at 3.64 Å)", "Mg": "2 Cu at 2.63 Å, 6 Zn (2 at 2.74 and 4 at 3.00 Å) and 4 Sr (2 at 3.55 and 2 at 3.64 Å) [distorted cuboctahedron]", "Cu": "3 Zn (1 at 2.52 and 2 at 2.64 Å), 2 Mg at 2.63 Å and 4 Sr at 3.25 Å", "Zn1": "1 Cu at 2.52 Å, 2 Mg at 2.74 Å, 2 Zn at 2.74 Å and 4 Sr at 3.26 Å", "Zn2": "2 Cu at 2.64 Å, 2 Zn at 2.74 Å, 4 Mg at 3.00 Å and 4 Sr (2 at 3.49 and 2 at 3.71 Å)"}, "lowest_mixture_of_other_formulas": [{"formula": "MgCuZn", "space_group": "Imma", "share_of_atoms": 0.6, "formation_energy_eV_per_atom": -0.208, "structure_is_from": "the Materials Project"}, {"formula": "SrZn", "space_group": "Pnma", "share_of_atoms": 0.4, "formation_energy_eV_per_atom": -0.201, "structure_is_from": "the Materials Project"}], "energy_above_that_mixture_meV_per_atom": 69}, "structure": {"cell": {"a": 4.208, "b": 4.282, "c": 11.62}, "sites": [["Sr", "2a", 0, 0, 0], ["Mg", "2b", 0, 0.5, 0.2441], ["Cu", "2a", 0, 0, 0.6076], ["Zn", "2a", 0, 0, 0.3906], ["Zn", "2b", 0, 0.5, 0.7398]], "relaxed_in": "r²SCAN", "before_relaxation": {"source": "a calculated one from the Alexandria database", "space_group": "Imm2", "cell": {"a": 4.275, "b": 4.34, "c": 11.643}, "sites": [["Sr", "2a", 0, 0, 0], ["Mg", "2b", 0, 0.5, 0.2444], ["Cu", "2a", 0, 0, 0.6084], ["Zn", "2a", 0, 0, 0.3907], ["Zn", "2b", 0, 0.5, 0.7403]]}}, "notes_on_the_results": {"notes": ["No lower state came from starting with parallel spins."]}, "run_times": {"relaxation_and_ground_state": ["The learned potential PET-MAD, first guess at the structure, which DFT may not use (5 atoms): 12 s on 4 vCPUs (Intel Xeon).", "r²SCAN single point, 5 runs (5 atoms): from 9 s (288 k-points, light settings) to 21 s (864 k-points) on 4 vCPUs (AMD EPYC), summing to 74 s.", "r²SCAN relaxation (5 atoms, 432 k-points, 5 steps): 24 s on 4 vCPUs (AMD EPYC).", "r²SCAN relaxation (5 atoms, 864 k-points, 6 steps): 14 s on 16 vCPUs (AMD EPYC).", "r²SCAN single point with band energies (5 atoms, 480 k-points, bands at 327 k-points): 27 s on 4 vCPUs (AMD EPYC).", "Together these used 13 vCPU-minutes."]}}